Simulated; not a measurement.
{"film": "amorphous In–Ga oxide (In:Ga = 3:1)", "defect": "one added H", "method": "Plane-wave PAW DFT in VASP 6.6.1, with the potentials In_d, Ga_d_GW, Zn, O and H, at 450 eV, in a periodic amorphous cell of about 72 metal atoms, made self-consistent at the one k-point (¼, ¼, ¼). Each run begins with a rough one in PBEsol, which in a charged cell gives a BRMIX warning, as it starts from neutral atoms. Every run is a single point at a structure that r²SCAN relaxed in our DFT code, in a cell that a learned potential had quenched. A defect's structure is a minimum from a search about one site. It needn't be the lowest there, nor its charge the stable one. The cell has one defect for about 100 O, and a uniform background cancels any charge. Its O are matched to the perfect film's by the least movement, which also names any vacant site, and a distance from the defect is from the nearest of that site and its H. r²SCAN and LAK are meta-GGAs, and HSE06 is a screened hybrid. A shift is a core electron's binding energy, as XPS sees it, less its element's mean in the perfect cell. An initial-state shift has no hole, and is that of the depth of r²SCAN's 1s level, for the metals too. A shift with the hole comes from the cost in total energy of taking an electron from one atom's O 1s, In 3d, Ga 2p or Zn 2p shell and out of the cell, while the valence electrons relax, without spin, and the atoms and the other core electrons are held. That cost less the 1s level's depth is set against its mean over eight O, or two atoms of that metal, drawn at random from the perfect cell, and the difference is added to the initial-state shift. A defect's cell is aligned with the perfect one on the levels of the half of the atoms that lie furthest from the defect. The atoms described are any hydroxyl's O, the nearest metal to any H on metal and, where electrons are trapped, the nearby metal or pair of metals whose spheres gain most s electrons in r²SCAN. Beside an H, those must also match the metals that hold the electrons in our DFT code. If that leaves no O or no metal, the most changed one is added, which is that within 4 Å whose 1s level the defect moves most, up or down. In, Ga and Zn count as bonded to O within 2.65, 2.35 and 2.5 Å, and to H within 2.45, 2.2 and 2.25, and H to O within 1.3.", "film's_making": "The film is modelled by 8 cubic, periodic and stoichiometric cells of 180 atoms, with no surface and no hydrogen of their own. A learned potential cooled each from a melt, at 10 K/ps from 1,900 to 700 K, at no pressure. r²SCAN relaxed the cells to zero pressure, though a cube keeps a shear stress of about 1 GPa, and aged them: it put a vacancy (neutral, and +2) or a proton at each O, or a hydride beside each metal atom, relaxed, undid that and relaxed again, and kept any form that was over 0.04 eV lower with no O–O or metal–metal bond. A wider search can still find lower ones. A sputtered or ALD film isn't made so, and its structure may differ.", "known_errors": "An initial-state shift can have the wrong sign beside a defect: in our first 450 or so defects, r²SCAN's hole added 0.4 to 1.0 eV at a hydroxyl, and took 0.3 to 1.0 eV from a metal with trapped electrons, 0.2 ± 0.1 from a hydride's metal and 0.1 ± 0.2 from an O beside a vacancy. Beside a charged defect that was alone, with no free carriers, the shifts would be roughly 0.2 eV higher for each positive charge and lower for each negative one, which can be 100% of them, and that isn't added. The few drawn atoms leave the zero of the shifts with a hole unsure by about 0.04 eV, or 8% of a shift of 0.5 eV. In five defects' cells, a cutoff of 600 eV or four k-points moved r²SCAN's shifts by at most 0.01 eV, or 2% of their mean size. Between gases, such shifts were within about 5% of those of PySCF with all electrons, though each metal had only two or three gases. No larger cell was tried, and no second code has repeated a film.", "lab_check": "Against hydroxyls' measured O 1s shifts in eight crystalline hydroxides and oxyhydroxides, r²SCAN's were 14% (0.16 eV) off on average, mostly too small, which passes our bar of 25%. LAK's and HSE06's were 12% off. In amorphous InGaZnO₄, ZnGa₂O₄ and ZnAl₂O₄, seven separations of O 1s from a metal's line, less the same in that metal's own oxide, were 92% (0.23 eV) off in r²SCAN, which misses that bar, though the sources themselves scatter by 0.1 to 0.3 eV. The shifts of metal–metal bonds in GaSe and InSe had the right sign and were 33% too small, but are too few for a test. No shift at a vacancy or a hydride was checked.", "series": "XPS shifts: added H atoms in amorphous In–Ga oxide (In:Ga = 3:1)", "cell": {"name": "cell 4, site 170", "atoms_with_no_defect": "In54 Ga18 O108", "side_Å": 13.26, "film's_density_g/cm³": 6.51}, "charge": "+1", "hydrogen_is": "a hydroxyl", "atoms_within_4_Å_of_the_defect_or_described_below,_by_their_numbers_in_this_cell,_xyz_in_Å": "H 180: 0.00 0.00 0.00; O 170: -0.77 -0.26 -0.57; O 98: 1.60 -0.36 0.69; In 12: 0.50 -1.59 -1.80; In 23: -1.95 -1.42 0.85; O 128: -1.43 0.31 2.24; In 42: 2.38 1.49 -0.03; In 19: 0.71 -0.60 2.74; In 20: -2.37 1.15 -1.23; O 171: 0.03 -2.98 -0.39; O 77: 0.93 2.80 0.74; O 102: -0.46 -2.31 2.13; O 160: 1.12 0.04 -2.97; In 0: -0.76 2.39 2.06; O 76: -0.84 2.27 -2.23; O 93: -1.89 2.72 0.32; O 121: -3.56 -0.14 0.01; In 49: 3.13 -1.73 0.04; O 91: 1.17 1.40 3.13; In 38: -0.32 3.75 -0.80; O 151: 2.46 -2.35 -1.81; O 114: -2.78 -0.49 -2.66; O 81: 3.75 0.24 -1.15", "about_this_form": ["A wider search in r²SCAN has since found a lower form at this site and charge."], "atoms": [{"line": "O 1s of atom 170", "is": "a hydroxyl's O", "neighbours_(and_how_many_O_each_metal_has)": "In at 2.18 Å (6 O), In at 2.21 Å (5 O), In at 2.24 Å (6 O); H at 0.988 Å", "from_the_defect_Å": 0.99, "in_the_perfect_film": "In at 2.06 Å (5 O), In at 2.07 Å (6 O), In at 2.10 Å (6 O)", "moved_from_there_Å": 0.14, "initial-state_shift_in_r²SCAN_eV": 1.2, "of_which_the_change_from_the_perfect_film_eV": 1.76, "shift_with_the_hole_eV": {"r²SCAN": 1.74, "LAK": 1.88, "HSE06": 1.77}}, {"line": "In 3d of atom 23", "is": "the most changed metal within 4 Å", "neighbours": "O at 2.15, 2.16, 2.18, 2.22, 2.22 and 2.27 Å; nearest metal In at 3.25 Å", "from_the_defect_Å": 2.56, "in_the_perfect_film": "O at 2.07, 2.18, 2.19, 2.25, 2.26 and 2.27 Å; nearest metal In at 3.24 Å", "moved_from_there_Å": 0.08, "initial-state_shift_in_r²SCAN_eV": 0.25, "of_which_the_change_from_the_perfect_film_eV": 0.41, "shift_with_the_hole_eV": {"r²SCAN": 0.25, "LAK": 0.28, "HSE06": 0.25}}], "other_atoms_within_4_Å": {"columns": "the atom (and its neighbours), its distance from the defect in Å, its initial-state shift in r²SCAN, and the change in that from the perfect film, in eV", "rows": ["O 98 (In3) 1.78 0.22 0.26", "In 12 (5 O) 2.45 0.06 0.38", "O 128 (In4) 2.67 -0.02 0.11", "In 42 (5 O) 2.81 0.09 0.04", "In 19 (6 O) 2.89 -0.07 0.06", "In 20 (6 O) 2.91 -0.09 0.40", "O 171 (In3) 3.01 -0.22 0.31", "O 77 (In3Ga) 3.04 0.20 0.06", "O 102 (In4) 3.17 0.28 0.13", "O 160 (In4) 3.18 0.21 0.10", "In 0 (6 O) 3.25 0.08 0.07", "O 76 (In4) 3.29 0.02 0.10", "O 93 (In4) 3.32 -0.09 0.13", "O 121 (In4) 3.56 0.53 0.31", "In 49 (5 O, was 6 O) 3.58 -0.13 0.17", "O 91 (In3Ga) 3.63 -0.39 0.02", "In 38 (6 O) 3.85 -0.34 0.03", "O 151 (In2Ga) 3.85 -0.54 0.14", "O 114 (In3) 3.87 0.12 0.29", "O 81 (In4) 3.93 0.28 0.16"]}, "initial-state_shifts_in_r²SCAN_of_the_cell's_107_O_other_than_a_hydroxyl's": {"mean_change_from_the_perfect_film_of_the_13_within_4_Å_eV": 0.16, "greatest_eV": {"here": 0.76, "at_the_same_sites_in_the_perfect_film": 0.73}, "number_over_+0.8_eV": {"here": 0, "at_the_same_sites_in_the_perfect_film": 0}}, "rough_addition_to_the_shifts_beside_the_defect_if_it_were_alone,_with_no_background_or_free_carriers,_as_a_point_charge_in_the_film's_calculated_static_permittivity_eV": 0.17, "mean_seconds_for_one_hole_on_16_vCPUs,_with_the_last_two_starting_from_r²SCAN's_orbitals": {"the start in PBEsol": 254, "r²SCAN": 326, "LAK": 489, "HSE06": 2686}, "run_times": ["r²SCAN ground state, with core levels and field gradients, in VASP, 2 runs (180 to 181 atoms): 552 to 565 s each on 16 vCPUs (AMD EPYC, Intel Xeon).", "single points with a core hole in r²SCAN, then LAK, then HSE06, in VASP, 2 runs (181 atoms): 3,688 to 3,827 s each on 16 vCPUs (AMD EPYC).", "LAK ground state, with core levels and field gradients, in VASP (181 atoms): 852 s on 16 vCPUs (Intel Xeon).", "HSE06 ground state, with core levels and field gradients, in VASP (181 atoms): 2,756 s on 16 vCPUs (Intel Xeon)."]}